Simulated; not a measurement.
{"formula": "Ba2V2O7", "space_group": "P-1", "property": "refractive index and optical absorption", "method": {"name": "r²SCAN by independent particles, moved to HSE06's gap, without excitons, local fields, phonons or spin–orbit coupling", "program": "dft", "known_error": "In our tests on 54 crystals with direct gaps over 1.2 eV, it missed the refractive index measured below the gap by 3% on average, while Abbe numbers were about a quarter too high, and absorption near the edge was often only half the measured."}, "notes": ["The onsets share the error of HSE06's gap. In our tests on 35 oxides of early transition metals to which it gave over 4 eV, HSE06's gap was always wider than the measured one, mostly an edge of absorption, by 1.0 eV on average.", "Coordinates of k are in the reciprocal axes of the conventional cell.", "The remaining notes are on the crystal's structure and ground state.", "A crystal with this formula and space group has been made, but this one began from another, predicted structure, and needn't have the same arrangement of atoms.", "In our tests on thirteen oxides of pentavalent V, the gap in r²SCAN was from 13% narrower than the measured one to 30% wider, and more often wider."], "caution": "The crystal's structure or ground state is in some doubt; see the notes after the results.", "values": {"refractive_index_at_long_wavelengths": 1.96, "electronic_permittivity": 3.82, "refractive_index_at_589_nm": 2.0, "refractive_index_at_589_nm_by_polarisation": {"at 20° from c": 1.97, "at 58° from a": 2.01, "at 32° from b": 2.04}, "birefringence_at_long_wavelengths": 0.061, "birefringence_at_589_nm": 0.068, "abbe_number": 28, "onset_of_direct_absorption_at_1_per_μm_eV": 4.5, "onset_above_band_gap_eV": 0.04, "onset_of_direct_absorption_at_10_per_μm_eV": 4.88, "direct_absorption_at_589_nm_per_μm": 0, "efficiency_of_an_ideal_solar_cell_0.5_μm_thick_by_direct_absorption_percent": 0.0}, "structure": {"cell": {"a": 7.105, "b": 7.378, "c": 7.632, "alpha": 89.06, "beta": 63.13, "gamma": 84.05}, "sites": [["Ba", "2i", 0.1986, 0.4334, 0.2257], ["Ba", "2i", 0.2591, 0.8558, 0.8059], ["V", "2i", 0.2126, 0.947, 0.3433], ["V", "2i", 0.3324, 0.339, 0.7347], ["O", "2i", 0.0357, 0.8978, 0.6071], ["O", "2i", 0.1516, 0.2315, 0.9286], ["O", "2i", 0.2174, 0.4335, 0.5983], ["O", "2i", 0.2221, 0.7986, 0.1799], ["O", "2i", 0.3699, 0.1104, 0.2334], ["O", "2i", 0.3984, 0.5082, 0.8406], ["O", "2i", 0.4453, 0.8187, 0.4017]], "relaxed_in": "r²SCAN", "starting_structure": "a guess, made by putting other elements into another crystal's structure, and relaxing or resizing it with learned potentials"}, "ground_state": {"method": "r²SCAN", "program": "dft", "energy_above_hull_meV_per_atom": 48, "magnetic_order": "none"}, "notes_on_the_results": {"notes": ["Every transition is moved up by 1.29 eV, which makes the least direct gap 4.50 eV, as in HSE06. The band gap in HSE06 is 4.47 eV, and without phonons nothing is absorbed between the two.", "The transition across r²SCAN's least direct gap, at a point near k = (0.29, 0.36, 0.46), is weak: its Kane energy 2|p|²/m is 0.04 eV, as a mean over polarisations. The first transition at that point whose mean Kane energy is 1 eV or more lies 1.46 eV higher.", "Some polarisation reaches 1 per μm at 4.50 eV, and at 4.71 eV all of them do, a spread of 0.21 eV. The first polarisation lies at 21° from b and the last at 30° from c, 87° apart.", "Up to 12 eV, the mean ε₂, smoothed, has peaks of 4.9 at 5.9 eV, 4.6 at 7.3 eV and 5.2 at 8.8 eV.", "The remaining notes are on the crystal's structure and ground state.", "The crystal lies 48 meV per atom above another structure of this formula, one from the Materials Project in space group P-1 too but with its atoms arranged differently."]}, "run_times": {"this_property": ["HSE06 single point with band energies (22 atoms, 3×3×3 k-mesh, bands at 9 k-points): 41 s on 16 vCPUs (AMD EPYC).", "r²SCAN single point with independent-particle optics, 2 runs (22 atoms, 48 k-points): 15 s (1 k-point for the optics, 77 empty bands) and 4.4 min (113 empty bands) on 16 vCPUs (AMD EPYC).", "Together these used 85 vCPU-minutes."]}}